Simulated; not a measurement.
{"formula": "Fe3Ga", "space_group": "Immm", "property": "relaxed structure and formation energy", "method": {"name": "r²SCAN", "program": "dft", "known_error": "On magnetic metals in our tests, it missed measured formation enthalpies by 0.08 eV per atom and volumes by 2% on average. Its competing phases and elements may have used any of our builds. Put on one zero, their energies agreed within 0.13 meV per atom in nine of ten, but about one magnetic run in fifty ended in another state."}, "notes": ["A learned potential took the relaxation's first steps, and DFT finished it. No distortion of lower symmetry was looked for, except any that an order of spins or orbitals brings, so the crystal may be unstable against one.", "The hull is built from a list of measured and predicted phases of these elements, in the same method. Most of those were relaxed by a learned potential and then loosely by DFT, which in a few left the potential's cell as it was.", "In our tests the cohesive energies of 22 transition metals missed by 0.4 eV per atom on average, and a compound carries its elements' errors in proportion.", "The states at the Fermi level are averaged over about 0.1 eV.", "A label such as Fe1 counts that element's sites, in the structure's order.", "The formation energy is relative to ferromagnetic bcc Fe and α-Ga.", "r²SCAN puts the magnetic metals Cr, Fe and Co too low in energy beside many of their compounds, so one that has been made can seem unstable, most of all where that element is among its competing phases. In our tests, the formation energies of CoSb, Co₂P, Zr₂Co, HfCo₂, FeGe, FeSi and Cr₃Si lay about 0.1 to 0.2 eV per atom above measured ones, but those of Pt's alloys with Cr or Fe (CrPt₃, FePt, FePt₃ and Fe₃Pt) lay about as far below.", "r²SCAN can give a metal moments that are too large, or that the real one lacks, and can choose the wrong order."], "values": {"formation_energy_eV_per_atom": -0.102, "energy_above_hull_meV_per_atom": 25, "cohesive_energy_eV_per_atom": 4.31, "band_gap_eV": 0.0, "states_at_fermi_level_per_eV_per_atom": 0.48, "unenhanced_sommerfeld_coefficient_mJ_per_K2_per_mol_of_atoms": 1.12, "density_g_per_cm3": 8.05, "volume_Å3_per_atom": 12.23, "magnetic_order": "ferromagnetic", "kind_of_order_is_decided_in_this_method": true, "net_moment_μB_per_formula_unit": 7.64, "dimensions_of_bonding": 3, "is_polar": false, "nearest_neighbours_Å": {"Fe–Fe": 2.45, "Fe–Ga": 2.53}, "neighbours": {"Fe1": "8 Fe (4 at 2.45 and 4 at 2.87 Å) and 4 Ga at 2.53 Å", "Fe2": "8 Fe (2 at 2.45, 4 at 2.54 and 2 at 2.87 Å) and 4 Ga (2 at 2.55 and 2 at 2.78 Å)", "Ga": "12 Fe (4 at 2.53, 4 at 2.55 and 4 at 2.78 Å)"}, "shortest_distances_of_other_pairs_Å": {"Ga–Ga": 3.07}, "lowest_mixture_of_other_formulas": [{"formula": "Fe7Ga3", "space_group": "C2/m", "share_of_atoms": 0.625, "formation_energy_eV_per_atom": -0.106, "structure_is_from": "OQMD"}, {"formula": "Fe5Ga", "space_group": "C2/m", "share_of_atoms": 0.375, "formation_energy_eV_per_atom": -0.09, "structure_is_by_analogy": true}], "energy_above_that_mixture_meV_per_atom": -2}, "measured": ["Measured on GaFe3 (Pm-3m): volume 12.45 Å³/atom (diffraction).", "Measured on GaFe3 (Pm-3m): volume 12.67 Å³/atom (diffraction)."], "structure": {"cell": {"a": 3.074, "b": 4.026, "c": 7.906}, "sites": [["Fe", "2a", 0, 0, 0], ["Fe", "4j", 0.5, 0, 0.2421], ["Ga", "2c", 0.5, 0.5, 0]], "relaxed_in": "r²SCAN", "before_relaxation": {"source": "a calculated one from the Alexandria database", "space_group": "Immm", "cell": {"a": 3.067, "b": 4.026, "c": 7.92}, "sites": [["Fe", "2a", 0, 0, 0], ["Fe", "4j", 0.5, 0, 0.2429], ["Ga", "2c", 0.5, 0.5, 0]]}}, "notes_on_the_results": {"notes": ["The crystal lies 25 meV per atom above another structure of this formula, a measured one (COD 1525358) in space group Pm-3m. That structure has a formation energy of −0.126 eV per atom and 12.1 Å³ per atom, and is listed with 4 atoms in its primitive cell. On its own mesh of k-points, that structure's gap is zero in r²SCAN."]}, "run_times": {"relaxation_and_ground_state": ["The learned potential PET-OMat, first guess at the structure, which DFT may not use (4 atoms): 8 s on 4 vCPUs (Intel Xeon).", "r²SCAN single point, 11 runs: from 4 s (4 atoms, 160 k-points, spin-polarised) to 34 s (8 atoms, 384 k-points, spin-polarised, light settings) on 4 vCPUs (Intel Xeon), summing to 3.1 min.", "r²SCAN single point, 8 runs (spin-polarised): from 4 s (8 atoms, 400 k-points, light settings) to 18 s (16 atoms, 450 k-points) on 16 vCPUs (AMD EPYC), summing to 68 s.", "r²SCAN relaxation, 6 runs (spin-polarised): from 6 s (4 atoms, 768 k-points, 6 steps) to 25 s (4 atoms, 768 k-points, 12 steps) on 16 vCPUs (AMD EPYC), summing to 90 s.", "r²SCAN single point with band energies (4 atoms, 4,320 k-points, bands at 656 k-points, spin-polarised): 15 s on 16 vCPUs (AMD EPYC).", "Together these used 59 vCPU-minutes."]}}